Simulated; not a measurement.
{"formula": "Zn7Ga5", "space_group": "C2/m", "property": "optical response and colour of a metal", "method": {"name": "r²SCAN", "program": "dft", "known_error": "In our tests on 21 metals, its reflectance near 633 nm missed the measured one by 4 percentage points in the median, but by 19 to 28 in copper, TiN and AuAl₂, and in an earlier test by 38 in VN."}, "notes": ["The spectrum is that of independent particles, without local fields or spin–orbit coupling. The free electrons' damping isn't calculated, but taken as 0.1 eV. The transitions between bands are smeared by 0.1 eV, and their lifetimes, which would smooth peaks and dips, are left out.", "A reflectance is a flat surface's at normal incidence, and the colour is that of its mirror reflection in daylight. They and ε are means over polarisations. The film is free-standing and has that mean ε, and the sunlight is AM1.5G. The sphere is far smaller than the wavelength, and a value for a range is a mean over photon energy.", "The lowest plasmon is taken as the first energy at which ε₁ rises through zero with an ε₂ under 2, or under 5 if that zero is sharp. The strongest peak of energy loss can lie far higher. Over 8 eV ε₁ often grazes zero, so the plasmon can be many eV wide, and another zero could have counted. Its energy hasn't been tested against measurement."], "structure": {"cell": {"a": 13.249, "b": 2.967, "c": 10.688, "beta": 114.95}, "sites": [["Zn", "2a", 0, 0, 0], ["Zn", "4i", 0.1558, 0, 0.7476], ["Zn", "4i", 0.1689, 0, 0.5027], ["Zn", "4i", 0.4902, 0, 0.7469], ["Ga", "2d", 0, 0.5, 0.5], ["Ga", "4i", 0.1769, 0, 0.2538], ["Ga", "4i", 0.3367, 0, 0.0056]], "relaxed_in": "r²SCAN", "starting_structure": "a calculated one from the Alexandria database"}, "values": {"unscreened_plasma_energy_of_free_electrons_eV": 8.14, "least_unscreened_plasma_energy_over_polarisations_eV": 6.27, "polarisation_of_plasmon_and_onset": "in the direction in which the crystal conducts best", "lowest_plasmon_eV": 13.13, "interband_onset_eV": null, "reflectance_percent": {"450 nm": 88, "550 nm": 86, "633 nm": 84, "650 nm": 83}, "permittivity_at_633_nm": {"ε1": -40, "ε2": 33}, "interband_ε2": {"0.5 eV": 215, "0.75 eV": 102, "1 eV": 79, "1.25 eV": 57, "1.5 eV": 41, "2 eV": 32, "3 eV": 8.6, "5 eV": 1.4}, "plasmonic_quality_−ε1/ε2_at_633_nm": 1.2, "colour_CIELAB": {"L*": 94, "a*": -1, "b*": -2, "C*": 2}, "sunlight_absorbed_by_an_opaque_piece_percent": 14, "daylight_through_a_10_nm_film_percent": 8, "width_of_hyperbolic_range_eV": 0.0, "absorption_of_a_small_sphere_in_water_um2_per_um3": {"400 to 700 nm": 3.3, "700 to 1350 nm": 1.4}, "mean_interband_ε2_from_800_to_2500_nm": 86}, "ground_state": {"method": "r²SCAN", "program": "dft", "energy_above_hull_meV_per_atom": 94, "magnetic_order": "none"}, "notes_on_the_results": {"notes": ["The free electrons' plasma energy is 8.14 eV (9.0 along b, 8.9 perpendicular to the ab plane and 6.3 along a). The plasmon is given for light polarised in the direction in which the crystal conducts best. With the transitions between bands, the lowest plasmon lies at 13.13 eV, where that polarisation's ε₁ rises through zero and ε₂, with the free electrons' part, is 0.42.", "For light polarised in the direction in which the crystal conducts best, the ε₂ of the transitions between bands is already over 1 at 0.3 eV, the lowest energy that is looked at, so no onset is given. But it falls under 1 higher up. Counting only energies below 5 eV, it stays there longest from 4.65 eV, and that stretch lasts up to 20 eV, as far as is looked. A clear window, in which it stays under 1 just above the plasmon, is looked for only where the plasmon lies under 5 eV.", "At 633 nm, by axis, ε is −57 + 18i along b, −47 + 30i perpendicular to the ab plane and −14 + 51i along a. Depending on the polarisation, the reflectance runs from 72 to 92%, a contrast of 20 points.", "The absorption of a small sphere of it in water has no strong, clear peak between 0.5 and 5 eV, but rises to 33 μm² per μm³ by 5 eV. The sphere's plasmon needs ε₁ near −3.5 and a small ε₂."]}, "run_times": {"this_property": ["r²SCAN single point with independent-particle optics (12 atoms, 400 k-points, 135 bands, k·p interpolation between the k-points): 88 s on 16 vCPUs (AMD EPYC)."]}}